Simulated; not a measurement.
{"formula": "RbH2ICl8", "space_group": "P-1", "property": "refractive index and optical absorption", "method": {"name": "r²SCAN+rVV10 by independent particles, moved to HSE06's gap, without excitons, local fields, phonons or spin–orbit coupling", "program": "dft", "known_error": "In our tests on 54 crystals with direct gaps over 1.2 eV, it missed the refractive index measured below the gap by 3% on average, while Abbe numbers were about a quarter too high, and absorption near the edge was often only half the measured."}, "notes": ["Local fields would lower the index and the absorption most for light polarised perpendicular to its layers. In our tests on four layered semiconductors, that index less the one within the layers was 0.2 to 0.6 too high, so a large birefringence may be half the real one, and a small one many times too small or of the wrong sign. If p, d or f levels of I form a band edge, spin–orbit coupling mixes them, which can shrink the spread between polarisations.", "The onsets share the error of HSE06's gap. In our tests on 150 semiconductors to which it gave 1 to 4 eV, HSE06 missed the measured gap by 0.3 eV on average, and was up to about 1 eV too narrow in ionic ones.", "Coordinates of k are in the reciprocal axes of the conventional cell.", "The remaining notes are on the crystal's structure and ground state.", "The gap of a halide in r²SCAN+rVV10 is typically 25 to 35% too narrow, by our tests.", "With spin–orbit coupling a gap in r²SCAN+rVV10 is usually too narrow, so it needn't be nearer the real one than the gap without."], "caution": "Some of these results are doubtful; see the notes after them.", "values": {"refractive_index_at_long_wavelengths": 2.01, "electronic_permittivity": 4.05, "refractive_index_at_589_nm": 2.18, "refractive_index_at_589_nm_by_polarisation": {"at 30° from a": 2.15, "at 33° from c": 2.16, "at 54° from b": 2.21}, "birefringence_at_long_wavelengths": 0.053, "birefringence_at_589_nm": 0.061, "abbe_number": 6.9, "onset_of_direct_absorption_at_1_per_μm_eV": 3.22, "onset_above_band_gap_eV": 0.01, "onset_of_direct_absorption_at_10_per_μm_eV": 3.25, "direct_absorption_at_589_nm_per_μm": 0, "efficiency_of_an_ideal_solar_cell_0.5_μm_thick_by_direct_absorption_percent": 2.7}, "structure": {"cell": {"a": 6.273, "b": 6.209, "c": 9.021, "alpha": 78.26, "beta": 76.3, "gamma": 78.45}, "sites": [["Rb", "1a", 0, 0, 0], ["H", "2i", 0.2933, 0.5346, 0.7302], ["I", "1b", 0, 0, 0.5], ["Cl", "2i", 0.2582, 0.0859, 0.6429], ["Cl", "2i", 0.2209, 0.1724, 0.2505], ["Cl", "2i", 0.2435, 0.6349, 0.4744], ["Cl", "2i", 0.3004, 0.4815, 0.8764]], "relaxed_in": "r²SCAN+rVV10", "starting_structure": "a calculated one from the Alexandria database"}, "ground_state": {"method": "r²SCAN+rVV10", "program": "dft", "energy_above_hull_meV_per_atom": 32, "magnetic_order": "none"}, "notes_on_the_results": {"notes": ["Every transition is moved up by 0.51 eV, which makes the least direct gap 3.22 eV, as in HSE06. That is also its band gap.", "The transition across r²SCAN+rVV10's least direct gap, at the zone-boundary point k = (0.5, 0, 0), is allowed: its Kane energy 2|p|²/m is 1.35 eV, as a mean over polarisations. Another strong transition lies only 0.10 eV higher, and isn't counted.", "Some polarisation reaches 1 per μm at 3.22 eV, and at 3.31 eV all of them do, a spread of 0.09 eV. The first polarisation lies perpendicular to the ac plane and the last at 21° from a, 84° apart.", "Up to 10 eV, the mean ε₂, smoothed by 0.1 eV, has peaks of 8.0 at 3.5 eV and 6.8 at 5.5 eV.", "Spin–orbit coupling, which is left out, narrows the least direct gap by 0.36 eV, and may move the onsets by as much. A solar cell's efficiency could be far from this one.", "The remaining notes are on the crystal's structure and ground state.", "The crystal's relaxation moved far from the starting structure."]}, "run_times": {"this_property": ["HSE06 single point with band energies (12 atoms, 32 k-points, bands at 5 k-points): 25 s on 16 vCPUs (Intel Xeon).", "r²SCAN+rVV10 single point with independent-particle optics (12 atoms, 60 k-points, 102 bands, k·p interpolation between the k-points): 14 s on 16 vCPUs (AMD EPYC).", "r²SCAN+rVV10 single point with independent-particle optics (12 atoms, 60 k-points, 1 k-point for the optics, 26 empty bands): 9 s on 16 vCPUs (AMD EPYC).", "Together these used 13 vCPU-minutes."]}}